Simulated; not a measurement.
{"formula": "CaMnRuO6", "space_group": "P312", "property": "Bader charges", "method": {"name": "r²SCAN+U (U = 1.7 eV on Mn), with Bader's analysis of the density", "program": "our DFT code", "known_error": "In our tests on over 100 crystals, our DFT code's and VASP's mean charges of an element differed by 0.01 e in the median, and by about 0.3 e at most, in perchlorates, where our DFT code's match a calculation with all the electrons."}, "notes": ["A Bader charge is not an oxidation state: in a salt it's usually smaller, and in an alloy it also counts how the atoms share the space.", "Our own script averages the atoms' charges, and gives any maximum of the density on a bond between two like atoms of a non-metal or metalloid to those atoms.", "Electrons between the atoms, as in an electride, count as an atom's unless the density has a maximum there.", "The remaining notes are on the crystal's structure and ground state.", "r²SCAN+U can choose the wrong magnetic order, or give one to a crystal that really has none."], "caution": "The crystal's structure or ground state is in some doubt; see the notes after the results.", "values": {"mean_charges_e": {"Ca": 1.67, "Mn": 2.02, "Ru": 2.25, "O": -0.99}, "mean_basin_volumes_Å3": {"Ca": 12.2, "Mn": 6.5, "Ru": 9.4, "O": 13.5}}, "structure": {"cell": {"a": 5.021, "c": 4.993}, "sites": [["Ca", "1a", 0, 0, 0], ["Mn", "1d", "1/3", "2/3", 0.5], ["Ru", "1f", "2/3", "1/3", 0.5], ["O", "6l", 0.0036, 0.3747, 0.7088]], "relaxed_in": "r²SCAN+U (U = 1.7 eV on Mn)", "starting_structure": "a calculated one from the Alexandria database"}, "ground_state": {"method": "r²SCAN+U", "program": "our DFT code", "energy_above_hull_meV_per_atom": 35, "magnetic_order": "ferrimagnetic", "kind_of_order_is_decided_in_this_method": false}, "notes_on_the_results": {"notes": ["The remaining notes are on the crystal's structure and ground state.", "The magnetic order is undecided, since the lowest states are too close to rank with confidence.", "The Ru ions lie on a symmetry axis and, by a rough count from the net moment, may have their d level partly filled. Uniform strains that split it led to no clearly lower state, but no run started from a Jahn–Teller distortion that alternates from ion to ion. So r²SCAN+U could have missed a gap that needs such a distortion, or an order of the orbitals or charges.", "The crystal comes out as a metal with its U, which suits insulators: a U favours moments, and an order of charges or orbitals that would open a gap can be missed.", "The ground state leaves out spin–orbit coupling, which is strong on Ru, and can change or remove the moments, and with them the order and any gap."]}, "run_times": {"this_property": ["Our DFT code, r²SCAN+U single point with Bader charges (9 atoms, 10×10×10 k-mesh, spin-polarised): 32 s on 16 vCPUs (AMD EPYC)."]}}